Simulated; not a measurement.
{"formula": "MgCl2", "space_group": "P-3m1", "property": "infrared spectrum", "method": {"name": "r²SCAN+rVV10, from the harmonic vibrations at Γ and the Born charges, with the response to a field in r²SCAN", "program": "dft", "known_error": "In our tests of r²SCAN on 200 measured infrared and Raman lines of 41 crystals, half of the frequencies were within 1.6% and nine in ten within 7%, soft ones worst, but no intensity was compared with a measurement."}, "notes": ["By symmetry, the optical modes are A1g + Eg, seen in Raman spectra alone; and A2u + Eu, seen in infrared spectra alone.", "Only a few kinds of bond are examined in naming a mode's motion, so it may also stretch others.", "The lines are at their harmonic, transverse frequencies. Stability away from Γ wasn't calculated. Intensities are areas, averaged over directions and for a mole of the formula as it's written. A relative one has the largest as 100, and is null where symmetry forbids the line. Brackets give the direction of the field that is absorbed. Only the main shares of the kinetic energy are given.", "The remaining notes are on the crystal's structure and ground state.", "The gap of a halide in r²SCAN+rVV10 is typically 25 to 35% too narrow, by our tests."], "structure": {"cell": {"a": 3.622, "c": 5.83}, "sites": [["Mg", "1a", 0, 0, 0], ["Cl", "2d", "1/3", "2/3", 0.2347]], "relaxed_in": "r²SCAN+rVV10", "starting_structure": "a measured one from the Crystallography Open Database"}, "values": {"infrared_active_lines": 2, "strongest_line_cm-1": 254, "its_intensity_km_per_mol": 550, "total_intensity_km_per_mol": 680, "highest_polar_longitudinal_frequency_cm-1": 401, "lines": [{"frequency_cm-1": 163, "symmetry": "Eg", "relative_intensity": null, "raman_active": true, "kinetic_energy": "Cl 100%"}, {"frequency_cm-1": 247, "symmetry": "A1g", "relative_intensity": null, "raman_active": true, "kinetic_energy": "Cl 100%"}, {"frequency_cm-1": 254, "symmetry": "Eu (⊥ c)", "relative_intensity": 100, "raman_active": false, "kinetic_energy": "Mg 74%, Cl 26%", "motion": "stretches Mg–Cl"}, {"frequency_cm-1": 351, "symmetry": "A2u (∥ c)", "relative_intensity": 24, "raman_active": false, "kinetic_energy": "Mg 74%, Cl 26%", "motion": "stretches Mg–Cl"}]}, "ground_state": {"method": "r²SCAN+rVV10", "program": "dft", "energy_above_hull_meV_per_atom": 0, "magnetic_order": "none"}, "notes_on_the_results": {"notes": ["The Born charges, as means over directions and each element's atoms, are 2.02 for Mg and −1.01 for Cl. A line's dipole needn't follow from the mean Born charges, since their principal values run from 1.55 to 2.26 for Mg."]}, "run_times": {"this_property": ["r²SCAN+rVV10 finite-difference Γ-point phonons with their ground state (3 atoms, 196 k-points): 15 s on 4 vCPUs (Intel Xeon).", "r²SCAN DFPT permittivity and Born charges with their ground state (3 atoms, 196 k-points, further k-points of its own for the field's response): 12 s on 4 vCPUs (AMD EPYC).", "Together these used 1.8 vCPU-minutes."]}}